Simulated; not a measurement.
{"material": "amorphous Ga₀.₈Ge₀.₂O₁.₆ on Si", "family": "amorphous insulators on silicon, germanium and other cubic channels", "design": {"channel": "Si", "host": "Ga", "guest": "Ge", "share": 0.2, "nitrogen": 0}, "what": "one cell of amorphous Ga₀.₈Ge₀.₂O₁.₆", "formula": "Ga36Ge9O72", "method": "Quenched from the melt with the learned potential PET-MAD, which also gave the vibrations, and relaxed with its cell in r²SCAN (our DFT code). The gap with vibrations is from one snapshot, so its difference from the gap at rest is noisy. A gap is at Γ. It passes over one filled level for every 20 anions, and up to as many empty ones that are spread over fewer than ten atoms. The optical permittivity is from r²SCAN in VASP.", "check_against_measurements": {"summary": "This method failed its check, against internal photoemission from one group on 12 channels and photoemission from seven groups on silicon. Between channels, a change in the insulator's conduction edge over the channel's valence edge was 0.68 eV off (root mean square), where 0.5 was allowed and predicting no change gives 0.70. A change of insulator was 0.69 eV off for electrons, against 0.64, and 0.87 for holes, against 0.92. Without silica, both were about twice as far off as predicting no change. Against internal photoemission, the conduction edges of insulators other than silica lay 0.5 eV too low on silicon, on average, and 0.5 eV too high on germanium. Barriers for holes were 0.7 eV too high on average, and Al₂O₃'s and HfO₂'s on silicon 0.9 to 2.3 eV too high. Nine of the alloy channels weren't compared, SiGe among them. The channel's gap, which the barrier for electrons subtracts, is unchecked, as are the density, the permittivity and the bonds.", "properties": {}}, "caveats": ["By our own rule, a cell is partly crystallised if its cations' strongest Bragg peak is over half a perfect crystal's. Glassy ones have 0.15 to 0.4 of it, and some lie between.", "The hybrid's gaps of these glasses can miss those of real films by about 2 eV either way. Silica's is 9.9 eV against a measured 8.9 (Afanas'ev and Stesmans, 2000)."], "quench_ps": 14.4, "partly_crystallised": false, "density_g_cm3": 4.303, "optical_permittivity_zz": 2.942, "gap_ev": {"r2scan": 2.845, "hse06": 3.992, "dielectric_dependent_pbe0": 5.648, "dielectric_dependent_pbe0_with_vibrations": 5.435}, "cations": {"Ga": {"anions_around": 4.472, "median_bond_angstrom": 1.885}, "Ge": {"anions_around": 4.0, "median_bond_angstrom": 1.736}}, "largest_force_left_ev_angstrom": 0.054, "structure_from_learned_potential": {"lattice_angstrom": [[11.918, 0.0, 0.0], [0.0, 11.918, 0.0], [0.0, 0.0, 11.918]], "sites_fractional": [["O", 0.3335, 0.0235, 0.155], ["Ga", 0.6528, 0.9806, 0.2953], ["O", 0.0795, 0.888, 0.5132], ["O", 0.9271, 0.7846, 0.1808], ["Ga", 0.1831, 0.0897, 0.1764], ["O", 0.5479, 0.6698, 0.1612], ["Ge", 0.9875, 0.7019, 0.7672], ["Ge", 0.3424, 0.4874, 0.9769], ["Ga", 0.5187, 0.3295, 0.2562], ["O", 0.4805, 0.9799, 0.7485], ["O", 0.8638, 0.9574, 0.5401], ["Ga", 0.87, 0.0367, 0.7415], ["O", 0.9098, 0.7002, 0.4121], ["Ga", 0.5377, 0.8253, 0.1637], ["O", 0.4425, 0.8472, 0.0432], ["O", 0.4388, 0.5861, 0.9359], ["Ga", 0.9946, 0.6748, 0.2667], ["Ga", 0.8493, 0.845, 0.9052], ["O", 0.8836, 0.3069, 0.3256], ["Ge", 0.3549, 0.9229, 0.7924], ["O", 0.7068, 0.8598, 0.4014], ["O", 0.7886, 0.0705, 0.3269], ["O", 0.9753, 0.5234, 0.3087], ["O", 0.9171, 0.9523, 0.0223], ["O", 0.2861, 0.9849, 0.9157], ["Ga", 0.1832, 0.5062, 0.1587], ["O", 0.209, 0.5181, 0.3272], ["O", 0.5581, 0.2992, 0.4088], ["Ga", 0.5127, 0.2805, 0.939], ["O", 0.0772, 0.3436, 0.4715], ["O", 0.7814, 0.9807, 0.8585], ["Ga", 0.1813, 0.0906, 0.7033], ["O", 0.7415, 0.7031, 0.5456], ["O", 0.2749, 0.7468, 0.5045], ["O", 0.9492, 0.1444, 0.461], ["O", 0.138, 0.1766, 0.8285], ["O", 0.3757, 0.3556, 0.9268], ["Ga", 0.0136, 0.0266, 0.5396], ["Ga", 0.131, 0.6633, 0.9944], ["O", 0.7435, 0.3774, 0.7419], ["O", 0.5769, 0.069, 0.1828], ["Ge", 0.6184, 0.7602, 0.4715], ["Ga", 0.836, 0.075, 0.9718], ["Ga", 0.0898, 0.4164, 0.3453], ["O", 0.671, 0.2969, 0.2344], ["Ga", 0.8394, 0.8216, 0.4768], ["Ga", 0.3985, 0.829, 0.405], ["Ge", 0.7298, 0.298, 0.096], ["O", 0.7696, 0.2584, 0.5101], ["O", 0.1974, 0.1863, 0.0524], ["O", 0.5228, 0.4801, 0.2604], ["O", 0.5793, 0.6474, 0.3914], ["Ga", 0.2318, 0.6565, 0.3877], ["O", 0.3726, 0.7812, 0.8069], ["O", 0.1473, 0.941, 0.129], ["Ga", 0.927, 0.1377, 0.2999], ["Ga", 0.6919, 0.2454, 0.6981], ["O", 0.9069, 0.8271, 0.7623], ["O", 0.0159, 0.3317, 0.9584], ["O", 0.7457, 0.4834, 0.3631], ["O", 0.0151, 0.149, 0.1706], ["Ga", 0.1806, 0.8133, 0.61], ["Ga", 0.4788, 0.1303, 0.7394], ["O", 0.9015, 0.1556, 0.8542], ["Ga", 0.8252, 0.5803, 0.4728], ["Ga", 0.724, 0.3235, 0.3793], ["O", 0.5493, 0.2075, 0.6206], ["O", 0.4111, 0.2407, 0.2059], ["O", 0.6194, 0.0639, 0.4469], ["O", 0.7744, 0.1629, 0.0733], ["Ge", 0.4487, 0.115, 0.1381], ["O", 0.0842, 0.6206, 0.1369], ["Ge", 0.5292, 0.1732, 0.4795], ["O", 0.5007, 0.8894, 0.3003], ["Ga", 0.777, 0.0902, 0.4926], ["Ga", 0.8749, 0.4435, 0.7043], ["O", 0.008, 0.9723, 0.3014], ["O", 0.2408, 0.9375, 0.6935], ["O", 0.1074, 0.7049, 0.6838], ["O", 0.1701, 0.1027, 0.5458], ["O", 0.1221, 0.7453, 0.3223], ["Ga", 0.9936, 0.9221, 0.1512], ["O", 0.1951, 0.1499, 0.3172], ["Ga", 0.3983, 0.7304, 0.9467], ["Ga", 0.0653, 0.2715, 0.0864], ["O", 0.2551, 0.7533, 0.0167], ["Ga", 0.2792, 0.1526, 0.9218], ["O", 0.4975, 0.8186, 0.5251], ["Ga", 0.6438, 0.5841, 0.2691], ["O", 0.3893, 0.1363, 0.4764], ["O", 0.9058, 0.5849, 0.7468], ["O", 0.687, 0.867, 0.1746], ["O", 0.7786, 0.6118, 0.1992], ["Ga", 0.93, 0.3092, 0.4894], ["O", 0.1133, 0.3733, 0.1927], ["O", 0.018, 0.0473, 0.6913], ["Ga", 0.1236, 0.8909, 0.3646], ["O", 0.0209, 0.7174, 0.9113], ["O", 0.4343, 0.1511, 0.9913], ["O", 0.5832, 0.2119, 0.8215], ["O", 0.3274, 0.1517, 0.7669], ["Ge", 0.0108, 0.255, 0.8354], ["O", 0.84, 0.3928, 0.1047], ["O", 0.7641, 0.1114, 0.6568], ["Ga", 0.2864, 0.9046, 0.0551], ["O", 0.1971, 0.5182, 0.975], ["O", 0.2732, 0.9434, 0.3897], ["Ga", 0.4267, 0.5953, 0.2207], ["O", 0.7677, 0.7458, 0.9778], ["O", 0.3564, 0.7015, 0.3064], ["O", 0.9835, 0.3297, 0.7139], ["Ga", 0.7827, 0.7522, 0.1258], ["O", 0.6079, 0.3473, 0.0333], ["Ge", 0.2611, 0.0899, 0.4298], ["Ga", 0.8541, 0.4637, 0.2369], ["O", 0.8803, 0.4588, 0.5461], ["O", 0.3372, 0.5039, 0.1317]]}, "structure_after_r2scan": {"lattice_angstrom": [[11.875, 0.127, -0.028], [0.127, 11.678, -0.201], [-0.028, -0.201, 12.014]], "sites_fractional": [["O", 0.332, 0.0243, 0.1562], ["Ga", 0.6534, 0.983, 0.2974], ["O", 0.0841, 0.8887, 0.5085], ["O", 0.9268, 0.782, 0.1794], ["Ga", 0.1802, 0.0925, 0.176], ["O", 0.5483, 0.6681, 0.1579], ["Ge", 0.9935, 0.708, 0.7657], ["Ge", 0.3353, 0.4835, 0.9619], ["Ga", 0.5154, 0.3302, 0.2648], ["O", 0.4862, 0.9716, 0.7527], ["O", 0.8677, 0.9594, 0.5428], ["Ga", 0.872, 0.0203, 0.7403], ["O", 0.9104, 0.6971, 0.4115], ["Ga", 0.5378, 0.8271, 0.1601], ["O", 0.4451, 0.8465, 0.0387], ["O", 0.4432, 0.5751, 0.9356], ["Ga", 0.9945, 0.6723, 0.2647], ["Ga", 0.8462, 0.8434, 0.9075], ["O", 0.8851, 0.3067, 0.3314], ["Ge", 0.3585, 0.9189, 0.7938], ["O", 0.709, 0.8618, 0.3995], ["O", 0.7881, 0.0737, 0.331], ["O", 0.9802, 0.5198, 0.3034], ["O", 0.9139, 0.9509, 0.0219], ["O", 0.2866, 0.9841, 0.9155], ["Ga", 0.1826, 0.5011, 0.1695], ["O", 0.2127, 0.5108, 0.3282], ["O", 0.5588, 0.3039, 0.4145], ["Ga", 0.5134, 0.2755, 0.945], ["O", 0.0794, 0.3485, 0.476], ["O", 0.7749, 0.9793, 0.8582], ["Ga", 0.1859, 0.0907, 0.705], ["O", 0.742, 0.7117, 0.5478], ["O", 0.2816, 0.7435, 0.5025], ["O", 0.9533, 0.1461, 0.4636], ["O", 0.1421, 0.1839, 0.8273], ["O", 0.371, 0.3429, 0.9236], ["Ga", 0.0182, 0.0302, 0.5428], ["Ga", 0.1334, 0.6579, 0.9893], ["O", 0.7394, 0.384, 0.7457], ["O", 0.5739, 0.0776, 0.1953], ["Ge", 0.6187, 0.7698, 0.4736], ["Ga", 0.8332, 0.0762, 0.9686], ["Ga", 0.0917, 0.4078, 0.3461], ["O", 0.6694, 0.3024, 0.2384], ["Ga", 0.8416, 0.8236, 0.475], ["Ga", 0.4007, 0.8305, 0.3988], ["Ge", 0.7247, 0.298, 0.1002], ["O", 0.7697, 0.2608, 0.5139], ["O", 0.1928, 0.1845, 0.0512], ["O", 0.5154, 0.4837, 0.2612], ["O", 0.5772, 0.6544, 0.3938], ["Ga", 0.2368, 0.6543, 0.3849], ["O", 0.3741, 0.7735, 0.8056], ["O", 0.1467, 0.9389, 0.1283], ["Ga", 0.9286, 0.1351, 0.3033], ["Ga", 0.6926, 0.2456, 0.7073], ["O", 0.9082, 0.8366, 0.7632], ["O", 0.0106, 0.3346, 0.9588], ["O", 0.7449, 0.4862, 0.3667], ["O", 0.0101, 0.1476, 0.1696], ["Ga", 0.1845, 0.8126, 0.6054], ["Ga", 0.4847, 0.1246, 0.7418], ["O", 0.9049, 0.1496, 0.8555], ["Ga", 0.8231, 0.5829, 0.4765], ["Ga", 0.7248, 0.3235, 0.3836], ["O", 0.5476, 0.209, 0.6267], ["O", 0.4042, 0.2481, 0.208], ["O", 0.6196, 0.0652, 0.4512], ["O", 0.7589, 0.1575, 0.0703], ["Ge", 0.4457, 0.1169, 0.1425], ["O", 0.0862, 0.6138, 0.129], ["Ge", 0.5284, 0.1786, 0.4846], ["O", 0.5014, 0.8913, 0.2977], ["Ga", 0.7775, 0.093, 0.4969], ["Ga", 0.8703, 0.4489, 0.7089], ["O", 0.0063, 0.9727, 0.2989], ["O", 0.2462, 0.9348, 0.6923], ["O", 0.1065, 0.7069, 0.6752], ["O", 0.1742, 0.1063, 0.5492], ["O", 0.1226, 0.7413, 0.3204], ["Ga", 0.9931, 0.9204, 0.1475], ["O", 0.1874, 0.1519, 0.3199], ["Ga", 0.4014, 0.7238, 0.9434], ["Ga", 0.0558, 0.2693, 0.084], ["O", 0.2588, 0.7477, 0.016], ["Ga", 0.2815, 0.1578, 0.923], ["O", 0.4965, 0.8355, 0.5222], ["Ga", 0.6388, 0.5861, 0.2709], ["O", 0.3878, 0.1485, 0.4687], ["O", 0.9064, 0.5929, 0.7504], ["O", 0.6872, 0.8677, 0.1726], ["O", 0.7751, 0.6086, 0.2009], ["Ga", 0.9327, 0.3116, 0.4949], ["O", 0.1152, 0.3651, 0.1939], ["O", 0.0227, 0.0457, 0.6933], ["Ga", 0.1247, 0.8918, 0.3603], ["O", 0.0285, 0.729, 0.9081], ["O", 0.4374, 0.1466, 0.9965], ["O", 0.5881, 0.2074, 0.827], ["O", 0.3326, 0.1467, 0.7695], ["Ge", 0.008, 0.2542, 0.8348], ["O", 0.843, 0.3825, 0.111], ["O", 0.7677, 0.1106, 0.6611], ["Ga", 0.2862, 0.9036, 0.052], ["O", 0.1964, 0.5199, 0.9348], ["O", 0.2738, 0.9446, 0.3867], ["Ga", 0.4228, 0.5957, 0.2044], ["O", 0.7739, 0.7362, 0.9762], ["O", 0.3538, 0.7031, 0.298], ["O", 0.977, 0.3279, 0.7152], ["Ga", 0.7826, 0.7468, 0.1242], ["O", 0.6041, 0.3534, 0.0377], ["Ge", 0.2598, 0.0947, 0.4299], ["Ga", 0.8528, 0.4611, 0.2419], ["O", 0.8779, 0.4621, 0.5517], ["O", 0.3276, 0.505, 0.1167]]}, "run_times": ["r²SCAN and HSE06 on the channel's crystal in our DFT code (8 atoms): 26 s on 16 vCPUs (Intel Xeon).", "melt, quench and vibrations of the glass with PET-MAD, 6 runs (117 atoms): 2,057 to 2,194 s each on 4 vCPUs (AMD EPYC).", "r²SCAN relaxation of the glass in our DFT code, 6 runs (117 atoms): 357 to 441 s each on 16 vCPUs (Intel Xeon).", "levels of the glass in our DFT code, once with HSE06 and twice with dielectric-dependent PBE0, 6 runs (117 atoms): 506 to 1,132 s each on 16 vCPUs (Intel Xeon).", "melt and quench of the insulator on the channel with PET-MAD, 10 runs (234 atoms): 721 to 1,698 s each on 16 vCPUs (AMD EPYC, Intel Xeon).", "r²SCAN relaxation of the stack in our DFT code, 10 runs (234 atoms): 121 to 409 s each on 16 vCPUs (AMD EPYC, Intel Xeon)."]}